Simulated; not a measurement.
{"material": "amorphous La₅₀Nb₃₇Ba₁₃ oxide", "nominal_atomic_percent": {"Ba": 4.63, "La": 17.83, "Nb": 13.19, "O": 64.35}, "how_its_cells_were_made": "The learned potential PET-MAD-S 1.6 cooled 6 melts of about 99 atoms (starting temperature 3900 to 4400 K) at 86 to 98 K/ps, with its pressure corrected to DFT's, to 45% of their starting temperature, and then to 300 K in a few ps. VASP, in r²SCAN+rVV10 without spin, then relaxed each glass's atoms and volume at 0 K. Springs kept the hot anions from pairing. So fast a quench leaves more disorder than a real glass has, and the composition may really crystallise or unmix.", "cell": "Number 3 of 6. One cell's values scatter about the glass's.", "atoms_in_the_cell": {"Ba": 5, "La": 17, "Nb": 13, "O": 63}, "structure": {"method": "A learned potential's quench, last relaxed in r²SCAN+rVV10 by our DFT code.", "cubic_cell_side_angstrom": 11.601, "positions_angstrom": {"Ba": [[3.41, 10.76, 1.51], [5.42, 0.89, 9.27], [10.33, 5.77, 5.88], [8.94, 1.09, 7.88], [10.95, 9.25, 7.17]], "La": [[5.71, 8.34, 4.35], [2.95, 2.96, 7.34], [2.43, 5.76, 9.6], [6.0, 6.88, 0.54], [0.36, 1.64, 5.12], [10.85, 10.94, 1.34], [2.7, 6.53, 1.92], [6.52, 4.83, 3.33], [3.16, 10.05, 7.21], [5.67, 6.49, 7.77], [1.54, 0.54, 9.99], [5.87, 0.47, 4.59], [10.85, 5.72, 0.16], [8.82, 2.2, 0.34], [9.36, 10.99, 4.37], [4.28, 3.46, 0.09], [8.47, 8.36, 10.05]], "Nb": [[6.38, 3.43, 6.32], [2.6, 6.17, 5.88], [3.5, 2.78, 3.8], [7.79, 4.38, 9.67], [0.36, 8.83, 10.54], [7.11, 10.8, 1.47], [9.64, 3.42, 3.35], [4.41, 9.02, 10.13], [6.81, 9.96, 7.07], [10.99, 3.52, 8.8], [8.93, 7.87, 1.86], [0.83, 8.82, 4.05], [1.0, 2.77, 1.28]], "O": [[7.61, 2.36, 9.89], [6.01, 7.88, 9.97], [1.51, 2.5, 3.05], [1.92, 8.71, 2.47], [1.4, 4.51, 0.7], [7.95, 6.18, 9.08], [1.68, 6.85, 4.29], [3.6, 5.32, 7.58], [6.24, 5.23, 5.66], [1.6, 9.49, 5.59], [4.88, 6.69, 2.68], [1.18, 6.44, 7.02], [2.39, 1.81, 0.44], [8.39, 9.88, 8.14], [11.3, 1.57, 0.61], [2.76, 0.6, 8.09], [0.13, 10.58, 3.51], [8.64, 6.74, 0.29], [7.4, 8.98, 0.63], [10.07, 1.53, 3.47], [9.06, 9.67, 2.47], [4.15, 1.26, 2.98], [8.7, 4.86, 4.15], [7.93, 3.23, 2.27], [6.73, 8.06, 6.56], [3.94, 5.68, 11.47], [10.98, 3.69, 4.69], [0.48, 3.11, 7.33], [10.6, 0.1, 6.21], [3.22, 3.32, 9.73], [9.37, 3.89, 7.97], [0.94, 9.93, 9.03], [4.17, 8.46, 0.29], [4.9, 10.23, 5.73], [3.29, 8.07, 9.01], [2.87, 4.41, 5.14], [1.23, 7.31, 11.22], [5.11, 2.23, 6.96], [10.56, 7.07, 2.15], [2.72, 1.74, 5.26], [5.72, 10.07, 2.72], [10.63, 3.84, 1.77], [7.79, 2.44, 5.72], [7.56, 0.34, 2.94], [1.02, 10.4, 11.58], [3.8, 4.05, 2.36], [5.37, 9.91, 8.46], [9.51, 4.13, 10.58], [3.98, 7.46, 5.97], [6.75, 0.23, 7.08], [0.29, 4.91, 9.67], [8.73, 11.52, 0.44], [5.95, 0.13, 0.41], [6.61, 4.61, 11.13], [10.77, 8.29, 4.77], [3.69, 10.75, 10.37], [5.35, 3.03, 4.51], [7.55, 7.14, 2.88], [11.0, 1.81, 9.54], [7.44, 10.11, 5.21], [10.74, 7.9, 9.37], [6.54, 4.17, 8.12], [10.36, 9.01, 0.02]]}}, "density": {"method": "The volume that VASP's r²SCAN+rVV10 gave after the learned potential's quench.", "known_error": "It was 4% from the measured density (root mean square) in 45 oxide glasses and dense films.", "g_per_cm3": 5.6}, "thermal_conductivity": {"method": "Calculated by the harmonic theory of Allen and Feldman, in r²SCAN+rVV10 without spin, by our plane-wave PAW DFT code. That relaxed the cell's atoms again at its volume, to 0.003 eV/Å, and found its force constants by perturbation theory, at 500 eV and Γ. They were interpolated to 4×4×4 wavevectors, with the long-ranged forces of the Born charges. A mode's diffusivity sums its couplings to the others by the heat flux, and we gave that sum's delta function a Gaussian's standard deviation of 0.92 meV, which is four spacings of the lower half of the modes. The modes have Bose–Einstein statistics, and the structure is frozen at every temperature. Anharmonicity, the long free paths of sound waves, any electrons' heat and a film's interfaces are left out.", "known_error": "It usually reads low, and it failed its check on films. For about 55 bulk oxide glasses at room temperature, it gave a median 0.8 of the measured value, and 0.65 to 1.1 for eight in ten. About a quarter of those were measured as diffusivities, which we multiplied by our own heat capacities. For 19 oxide and nitride films the median was 0.8 too, but that range was 0.5 to 1.6, and it predicted the changes between one laboratory's films no better than assuming none. In–Zn and In–Ga–Zn oxides read 0.45 to 0.75, and no oxide of Hf or Zr could be checked. Other temperatures are nearly unchecked, and the cold values can be much lower still, as Si₃N₄'s was at 100 K.", "cautions": ["Some of these results are doubtful; see the notes after them."], "at_300_k_w_per_m_k": 0.66, "along_x_y_and_z_at_300_k_w_per_m_k": [0.638, 0.633, 0.709], "by_temperature_w_per_m_k": {"100 K": 0.374, "150 K": 0.487, "200 K": 0.566, "250 K": 0.621, "300 K": 0.66, "400 K": 0.709, "500 K": 0.736, "600 K": 0.752}, "notes_on_the_results": {"cautions": ["In this cell, some interpolated modes away from Γ are imaginary, and are left out."]}}, "dielectric_response": {"method": "Perturbation theory in r²SCAN+rVV10 by our DFT code, on a shifted 2×2×2 mesh, with the ions' part from the harmonic modes at Γ. One soft mode can dominate that part in a cell.", "known_error": "These weren't themselves checked against measurements. In 356 oxide cells both constants were a median 2% above those of a method in VASP, whose static constant erred by about 25% against measured oxides. That one was 1.6 to 1.8 times too high for five of nine films with much La or Zr, and only 0.4 to 0.6 of the four highest measured constants, those of Nb₂O₅, SrTa₂O₆, LaLuO₃ and a bismuth borate.", "electronic_dielectric_constant": 4.16, "static_dielectric_constant": 21.8, "mean_born_charges_e": {"Ba": 2.81, "La": 4.25, "Nb": 5.31, "O": -2.47}}, "run_times": ["r²SCAN+rVV10 relaxation, perturbation theory with a field and Allen–Feldman sums in our DFT code (98 atoms): 765 s on 16 vCPUs (AMD EPYC)."]}